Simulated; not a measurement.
{"series": "interstitial Si in a stack of SiO₂ on Si(001) (model 3), by its depth at interface 1, Si(001) under SiO₂", "what_changes": "its depth, and with it the local bonds and strain, and the potential of any built-in field, which in a glass is an accident of this small cell", "about": "These values are gathered from the members' own records, and the series may have further members that aren't given here. A pair of members is compared in the methods that have both. The methods disagree on it if two put it in opposite orders, each by more than any stated margin, and it's otherwise too close to tell if one is within that margin. Signs are counted likewise. A percentage is null where the mean size is within the margin. Agreement between methods doesn't show that they're right.", "quantities": [{"quantity": "the formation energy of charge +2, in eV, with atoms exchanged with their elements and the Fermi level at the valence edge of Si"}, {"quantity": "the level +2/+1, in eV over the valence edge of Si", "methods_and_checks": ["Plane-wave PAW DFT, with waves that fade out about a cutoff of 510 eV and end at 561, the one k-point (¼, ¼, ¼) and 0.01 eV of Gaussian smearing. The meta-GGA r²SCAN and the screened hybrid HSE06 each relaxed all the atoms, at a fixed lattice. Each cell is a periodic stack of 200 to 350 atoms or so, and a charge's images are corrected for in a model of layered dielectrics. Each charge has the lowest form that a search found near that site with the charge kept at the defect. Where a level lies outside the stack's gap, one of its charges is only metastable, and may lie several eV over a form that gives its carrier to the bands. A layer's band edges are calculated apart, in the same functional on a k-mesh, and lined up by the potential at its inner atoms. They are the bulk material's, and lack a thin layer's confinement, though a monolayer's are those of the lone sheet. A crystal's have r²SCAN's shift from spin–orbit coupling, which nothing else has, and a glass's lie in the tails of its bands. Against 10 measured levels of dangling bonds at Si and SiC under SiO₂, HSE06 was 0.58 eV off on average (28% of the gap). That failed our check, as it did no better between like cases than predicting no change. On Si its +1/0 levels were on average 0.31 eV too low (28%), and its 0/−1 levels 0.13 eV too high (12%). On SiC those of a C adatom over a second-layer C, which may not be the measured centre, were 2.01 eV too high (62%). Against 46 measured levels of main-group defects in bulk crystals, placed in the middle of such stacks' channels, HSE06 gave a value for 43, and was 0.13 eV off on average (7% of the gap). That missed our marks, but beat predicting no change between like cases. Against 24 measured levels of transition metals placed likewise, HSE06 was 0.18 eV off on average (13% of the gap). That passed our check. Against 9 measured levels in insulators, which are less surely assigned, HSE06 gave a value for 7, and was 0.54 eV off on average (8% of the insulator's calculated gap), mostly too low. That missed our marks, but beat predicting no change between like cases. Against 36 measured valence offsets at insulators, HSE06 was 0.73 eV off on average (36% of their size), mostly too low. That missed our marks, but beat predicting no change between like cases. HSE06's isotropic hyperfine couplings were a median of 22% from 9 measured ones. That missed our marks, but beat predicting no change between like cases. On SiO₂ on Si(001) (model 3): The disorder of so small a cell leaves a built-in field of about 0.5 V/nm in the film, in HSE06, which shifts its levels with depth."], "members": [{"member": "in charge +2, 7.5 Å into the Si from interface 2, Si(001) under SiO₂; in charge +1, 7.3 Å into the Si from interface 1, Si(001) under SiO₂ (started beside Si64)", "note": "In HSE06 these two charges are never the lowest together. In HSE06's charge 0 and −1 the added atom has displaced one of the stack's own, which leaves Si72 as the interstitial. ", "HSE06": 0.59, "HISS": 0.74, "TASK": 0.38, "r²SCAN": 0.35}, {"member": "in charge +2, 0.1 Å into the Si from interface 1, Si(001) under SiO₂; in charge +1, 0.4 Å into the Si from interface 1, Si(001) under SiO₂ (started beside Si103)", "note": "In HSE06 these two charges are never the lowest together. In HSE06 these atoms have left their sites in the clean stack, by up to 1.6 Å: in charge +2, +1 and 0, Si125. The energies and levels of such a charge include that rearrangement. In HSE06's charge +2, +1 and 0 one of the stack's own H atoms has left its bond (Si102–H109), which makes another defect. Its energy and levels include that reaction. In HSE06's charge 0 the added atom has displaced one of the stack's own, which leaves Si125 as the interstitial. In HSE06's charge +2 and +1 the added atom has pushed one of the stack's own over 2 Å away. The place given is the added atom's, and the trap may lie several Å from it. A cell of twice the area moves HSE06's energy of charge 0 by -0.16 eV, so the values aren't converged to better than that.", "HSE06": 0.13, "HISS": 0.29, "TASK": -0.19, "r²SCAN": -0.15}, {"member": "in charge +2, 0.8 Å into the amorphous SiO₂ from interface 1, Si(001) under SiO₂; in charge +1, 1.1 Å into the amorphous SiO₂ from interface 1, Si(001) under SiO₂ (started beside O208)", "note": "In HSE06 these two charges are never the lowest together. In HSE06 these atoms have left their sites in the clean stack, by up to 2.2 Å: in charge 0, O191. The energies and levels of such a charge include that rearrangement. In HSE06's charge +1 and 0 one of the stack's own H atoms has left its bond (Si102–H109), which makes another defect. Its energy and levels include that reaction. In HSE06's charge +1 and 0 the added atom has pushed one of the stack's own over 2 Å away. The place given is the added atom's, and the trap may lie several Å from it."}, {"member": "in charge +2, 0.9 Å into the amorphous SiO₂ from interface 1, Si(001) under SiO₂; in charge +1, 2.4 Å into the amorphous SiO₂ from interface 1, Si(001) under SiO₂ (started beside O200)", "note": "In HSE06's charge +1 the added atom has displaced one of the stack's own, which leaves Si125 as the interstitial. ", "HSE06": -0.53, "HISS": -0.5, "TASK": -1.17, "r²SCAN": -0.87}, {"member": "in charge +2, 4.4 Å into the amorphous SiO₂ from interface 1, Si(001) under SiO₂; in charge +1, 4.2 Å into the amorphous SiO₂ from interface 1, Si(001) under SiO₂ (started beside O153)", "note": "In HSE06's charge +2, +1 and 0 the added atom has pushed one of the stack's own over 2 Å away. The place given is the added atom's, and the trap may lie several Å from it.", "HISS": -0.6, "TASK": -1.77}]}, {"quantity": "the level +2/0, in eV over the valence edge of Si", "methods_and_checks": ["Plane-wave PAW DFT, with waves that fade out about a cutoff of 510 eV and end at 561, the one k-point (¼, ¼, ¼) and 0.01 eV of Gaussian smearing. The meta-GGA r²SCAN and the screened hybrid HSE06 each relaxed all the atoms, at a fixed lattice. Each cell is a periodic stack of 200 to 350 atoms or so, and a charge's images are corrected for in a model of layered dielectrics. Each charge has the lowest form that a search found near that site with the charge kept at the defect. Where a level lies outside the stack's gap, one of its charges is only metastable, and may lie several eV over a form that gives its carrier to the bands. A layer's band edges are calculated apart, in the same functional on a k-mesh, and lined up by the potential at its inner atoms. They are the bulk material's, and lack a thin layer's confinement, though a monolayer's are those of the lone sheet. A crystal's have r²SCAN's shift from spin–orbit coupling, which nothing else has, and a glass's lie in the tails of its bands. Against 10 measured levels of dangling bonds at Si and SiC under SiO₂, HSE06 was 0.58 eV off on average (28% of the gap). That failed our check, as it did no better between like cases than predicting no change. On Si its +1/0 levels were on average 0.31 eV too low (28%), and its 0/−1 levels 0.13 eV too high (12%). On SiC those of a C adatom over a second-layer C, which may not be the measured centre, were 2.01 eV too high (62%). Against 46 measured levels of main-group defects in bulk crystals, placed in the middle of such stacks' channels, HSE06 gave a value for 43, and was 0.13 eV off on average (7% of the gap). That missed our marks, but beat predicting no change between like cases. Against 24 measured levels of transition metals placed likewise, HSE06 was 0.18 eV off on average (13% of the gap). That passed our check. Against 9 measured levels in insulators, which are less surely assigned, HSE06 gave a value for 7, and was 0.54 eV off on average (8% of the insulator's calculated gap), mostly too low. That missed our marks, but beat predicting no change between like cases. Against 36 measured valence offsets at insulators, HSE06 was 0.73 eV off on average (36% of their size), mostly too low. That missed our marks, but beat predicting no change between like cases. HSE06's isotropic hyperfine couplings were a median of 22% from 9 measured ones. That missed our marks, but beat predicting no change between like cases. On SiO₂ on Si(001) (model 3): The disorder of so small a cell leaves a built-in field of about 0.5 V/nm in the film, in HSE06, which shifts its levels with depth."], "members": [{"member": "in charge +2, 7.5 Å into the Si from interface 2, Si(001) under SiO₂; in charge 0, 5.4 Å into the Si from interface 1, Si(001) under SiO₂ (started beside Si64)", "note": "In HSE06's charge 0 and −1 the added atom has displaced one of the stack's own, which leaves Si72 as the interstitial. ", "HSE06": 0.53, "HISS": 0.7, "TASK": 0.33, "r²SCAN": 0.35}, {"member": "in charge +2, 0.8 Å into the amorphous SiO₂ from interface 1, Si(001) under SiO₂; in charge 0, 1.0 Å into the amorphous SiO₂ from interface 1, Si(001) under SiO₂ (started beside O208)", "note": "In HSE06 these atoms have left their sites in the clean stack, by up to 2.2 Å: in charge 0, O191. The energies and levels of such a charge include that rearrangement. In HSE06's charge +1 and 0 one of the stack's own H atoms has left its bond (Si102–H109), which makes another defect. Its energy and levels include that reaction. In HSE06's charge +1 and 0 the added atom has pushed one of the stack's own over 2 Å away. The place given is the added atom's, and the trap may lie several Å from it."}, {"member": "in charge +2, 0.1 Å into the Si from interface 1, Si(001) under SiO₂; in charge 0, 2.3 Å into the amorphous SiO₂ from interface 1, Si(001) under SiO₂ (started beside Si103)", "note": "In HSE06 these atoms have left their sites in the clean stack, by up to 1.6 Å: in charge +2, +1 and 0, Si125. The energies and levels of such a charge include that rearrangement. In HSE06's charge +2, +1 and 0 one of the stack's own H atoms has left its bond (Si102–H109), which makes another defect. Its energy and levels include that reaction. In HSE06's charge 0 the added atom has displaced one of the stack's own, which leaves Si125 as the interstitial. In HSE06's charge +2 and +1 the added atom has pushed one of the stack's own over 2 Å away. The place given is the added atom's, and the trap may lie several Å from it. A cell of twice the area moves HSE06's energy of charge 0 by -0.16 eV, so the values aren't converged to better than that.", "HSE06": -0.74, "HISS": -0.66, "TASK": -1.16}]}, {"quantity": "the formation energy of charge +1, in eV, with atoms exchanged with their elements and the Fermi level at the valence edge of Si"}, {"quantity": "the level +1/0, in eV over the valence edge of Si", "methods_and_checks": ["Plane-wave PAW DFT, with waves that fade out about a cutoff of 510 eV and end at 561, the one k-point (¼, ¼, ¼) and 0.01 eV of Gaussian smearing. The meta-GGA r²SCAN and the screened hybrid HSE06 each relaxed all the atoms, at a fixed lattice. Each cell is a periodic stack of 200 to 350 atoms or so, and a charge's images are corrected for in a model of layered dielectrics. Each charge has the lowest form that a search found near that site with the charge kept at the defect. Where a level lies outside the stack's gap, one of its charges is only metastable, and may lie several eV over a form that gives its carrier to the bands. A layer's band edges are calculated apart, in the same functional on a k-mesh, and lined up by the potential at its inner atoms. They are the bulk material's, and lack a thin layer's confinement, though a monolayer's are those of the lone sheet. A crystal's have r²SCAN's shift from spin–orbit coupling, which nothing else has, and a glass's lie in the tails of its bands. Against 10 measured levels of dangling bonds at Si and SiC under SiO₂, HSE06 was 0.58 eV off on average (28% of the gap). That failed our check, as it did no better between like cases than predicting no change. On Si its +1/0 levels were on average 0.31 eV too low (28%), and its 0/−1 levels 0.13 eV too high (12%). On SiC those of a C adatom over a second-layer C, which may not be the measured centre, were 2.01 eV too high (62%). Against 46 measured levels of main-group defects in bulk crystals, placed in the middle of such stacks' channels, HSE06 gave a value for 43, and was 0.13 eV off on average (7% of the gap). That missed our marks, but beat predicting no change between like cases. Against 24 measured levels of transition metals placed likewise, HSE06 was 0.18 eV off on average (13% of the gap). That passed our check. Against 9 measured levels in insulators, which are less surely assigned, HSE06 gave a value for 7, and was 0.54 eV off on average (8% of the insulator's calculated gap), mostly too low. That missed our marks, but beat predicting no change between like cases. Against 36 measured valence offsets at insulators, HSE06 was 0.73 eV off on average (36% of their size), mostly too low. That missed our marks, but beat predicting no change between like cases. HSE06's isotropic hyperfine couplings were a median of 22% from 9 measured ones. That missed our marks, but beat predicting no change between like cases. On SiO₂ on Si(001) (model 3): The disorder of so small a cell leaves a built-in field of about 0.5 V/nm in the film, in HSE06, which shifts its levels with depth."], "members": [{"member": "in charge +1, 7.3 Å into the Si from interface 1, Si(001) under SiO₂; in charge 0, 5.4 Å into the Si from interface 1, Si(001) under SiO₂ (started beside Si64)", "note": "In HSE06 these two charges are never the lowest together. In HSE06's charge 0 and −1 the added atom has displaced one of the stack's own, which leaves Si72 as the interstitial. ", "HSE06": 0.47, "HISS": 0.66, "TASK": 0.27, "r²SCAN": 0.35}, {"member": "in charge +1, 0.4 Å into the Si from interface 1, Si(001) under SiO₂; in charge 0, 2.3 Å into the amorphous SiO₂ from interface 1, Si(001) under SiO₂ (started beside Si103)", "note": "In HSE06 these two charges are never the lowest together. In HSE06 these atoms have left their sites in the clean stack, by up to 1.6 Å: in charge +2, +1 and 0, Si125. The energies and levels of such a charge include that rearrangement. In HSE06's charge +2, +1 and 0 one of the stack's own H atoms has left its bond (Si102–H109), which makes another defect. Its energy and levels include that reaction. In HSE06's charge 0 the added atom has displaced one of the stack's own, which leaves Si125 as the interstitial. In HSE06's charge +2 and +1 the added atom has pushed one of the stack's own over 2 Å away. The place given is the added atom's, and the trap may lie several Å from it. A cell of twice the area moves HSE06's energy of charge 0 by -0.16 eV, so the values aren't converged to better than that.", "HSE06": -1.62, "HISS": -1.6, "TASK": -2.14, "r²SCAN": -1.77}, {"member": "in charge +1, 1.1 Å into the amorphous SiO₂ from interface 1, Si(001) under SiO₂; in charge 0, 1.0 Å into the amorphous SiO₂ from interface 1, Si(001) under SiO₂ (started beside O208)", "note": "In HSE06 these two charges are never the lowest together. In HSE06 these atoms have left their sites in the clean stack, by up to 2.2 Å: in charge 0, O191. The energies and levels of such a charge include that rearrangement. In HSE06's charge +1 and 0 one of the stack's own H atoms has left its bond (Si102–H109), which makes another defect. Its energy and levels include that reaction. In HSE06's charge +1 and 0 the added atom has pushed one of the stack's own over 2 Å away. The place given is the added atom's, and the trap may lie several Å from it."}, {"member": "in charge +1, 2.4 Å into the amorphous SiO₂ from interface 1, Si(001) under SiO₂; in charge 0, 0.2 Å into the amorphous SiO₂ from interface 1, Si(001) under SiO₂ (started beside O200)", "note": "In HSE06's charge +1 the added atom has displaced one of the stack's own, which leaves Si125 as the interstitial. ", "HSE06": 0.13, "HISS": 0.41, "TASK": -0.01, "r²SCAN": -0.07}, {"member": "in charge +1, 4.2 Å into the amorphous SiO₂ from interface 1, Si(001) under SiO₂; in charge 0, 4.2 Å into the amorphous SiO₂ from interface 1, Si(001) under SiO₂ (started beside O153)", "note": "In HSE06's charge +2, +1 and 0 the added atom has pushed one of the stack's own over 2 Å away. The place given is the added atom's, and the trap may lie several Å from it.", "HSE06": 0.08, "HISS": 0.3, "TASK": -0.19, "r²SCAN": -0.09}]}, {"quantity": "the formation energy of charge 0, in eV, with atoms exchanged with their elements"}, {"quantity": "the level 0/−1, in eV over the valence edge of Si", "methods_and_checks": ["Plane-wave PAW DFT, with waves that fade out about a cutoff of 510 eV and end at 561, the one k-point (¼, ¼, ¼) and 0.01 eV of Gaussian smearing. The meta-GGA r²SCAN and the screened hybrid HSE06 each relaxed all the atoms, at a fixed lattice. Each cell is a periodic stack of 200 to 350 atoms or so, and a charge's images are corrected for in a model of layered dielectrics. Each charge has the lowest form that a search found near that site with the charge kept at the defect. Where a level lies outside the stack's gap, one of its charges is only metastable, and may lie several eV over a form that gives its carrier to the bands. A layer's band edges are calculated apart, in the same functional on a k-mesh, and lined up by the potential at its inner atoms. They are the bulk material's, and lack a thin layer's confinement, though a monolayer's are those of the lone sheet. A crystal's have r²SCAN's shift from spin–orbit coupling, which nothing else has, and a glass's lie in the tails of its bands. Against 10 measured levels of dangling bonds at Si and SiC under SiO₂, HSE06 was 0.58 eV off on average (28% of the gap). That failed our check, as it did no better between like cases than predicting no change. On Si its +1/0 levels were on average 0.31 eV too low (28%), and its 0/−1 levels 0.13 eV too high (12%). On SiC those of a C adatom over a second-layer C, which may not be the measured centre, were 2.01 eV too high (62%). Against 46 measured levels of main-group defects in bulk crystals, placed in the middle of such stacks' channels, HSE06 gave a value for 43, and was 0.13 eV off on average (7% of the gap). That missed our marks, but beat predicting no change between like cases. Against 24 measured levels of transition metals placed likewise, HSE06 was 0.18 eV off on average (13% of the gap). That passed our check. Against 9 measured levels in insulators, which are less surely assigned, HSE06 gave a value for 7, and was 0.54 eV off on average (8% of the insulator's calculated gap), mostly too low. That missed our marks, but beat predicting no change between like cases. Against 36 measured valence offsets at insulators, HSE06 was 0.73 eV off on average (36% of their size), mostly too low. That missed our marks, but beat predicting no change between like cases. HSE06's isotropic hyperfine couplings were a median of 22% from 9 measured ones. That missed our marks, but beat predicting no change between like cases. On SiO₂ on Si(001) (model 3): The disorder of so small a cell leaves a built-in field of about 0.5 V/nm in the film, in HSE06, which shifts its levels with depth."], "members": [{"member": "in charge 0, 5.4 Å into the Si from interface 1, Si(001) under SiO₂; in charge −1, 5.4 Å into the Si from interface 1, Si(001) under SiO₂ (started beside Si64)", "note": "In HSE06's charge 0 and −1 the added atom has displaced one of the stack's own, which leaves Si72 as the interstitial. ", "HSE06": 1.23, "HISS": 1.49, "TASK": 1.09, "r²SCAN": 0.95}, {"member": "in charge 0, 2.3 Å into the amorphous SiO₂ from interface 1, Si(001) under SiO₂; in charge −1, 1.6 Å into the Si from interface 1, Si(001) under SiO₂ (started beside Si103)", "note": "In HSE06 these two charges are never the lowest together. In HSE06 these atoms have left their sites in the clean stack, by up to 1.6 Å: in charge +2, +1 and 0, Si125. The energies and levels of such a charge include that rearrangement. In HSE06's charge +2, +1 and 0 one of the stack's own H atoms has left its bond (Si102–H109), which makes another defect. Its energy and levels include that reaction. In HSE06's charge 0 the added atom has displaced one of the stack's own, which leaves Si125 as the interstitial. In HSE06's charge +2 and +1 the added atom has pushed one of the stack's own over 2 Å away. The place given is the added atom's, and the trap may lie several Å from it. A cell of twice the area moves HSE06's energy of charge 0 by -0.16 eV, so the values aren't converged to better than that.", "HSE06": 2.73, "HISS": 3.26, "TASK": 2.83, "r²SCAN": 2.35}], "agreement": {"margin": 0.05, "HISS against HSE06": {"on_each_member's_sign": {"agree": 2, "disagree": 0}, "on_each_pair's_order": {"agree": 1, "disagree": 0}, "mean_difference": 0.395, "mean_absolute_difference_as_percent_of_the_mean_size": 19.9, "mean_absolute_difference_in_changes_between_members_as_percent_of_their_mean_size": 18.0}, "TASK against HSE06": {"on_each_member's_sign": {"agree": 2, "disagree": 0}, "on_each_pair's_order": {"agree": 1, "disagree": 0}, "mean_difference": -0.02, "mean_absolute_difference_as_percent_of_the_mean_size": 6.1, "mean_absolute_difference_in_changes_between_members_as_percent_of_their_mean_size": 16.0}, "r²SCAN against HSE06": {"on_each_member's_sign": {"agree": 2, "disagree": 0}, "on_each_pair's_order": {"agree": 1, "disagree": 0}, "mean_difference": -0.33, "mean_absolute_difference_as_percent_of_the_mean_size": 16.7, "mean_absolute_difference_in_changes_between_members_as_percent_of_their_mean_size": 6.7}}}, {"quantity": "the formation energy of charge −1, in eV, with atoms exchanged with their elements and the Fermi level at the valence edge of Si"}]}